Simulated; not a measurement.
{"formula": "Sc8C3Se2", "space_group": "C2/m", "property": "electric field gradients and quadrupole couplings", "method": {"name": "r²SCAN", "program": "dft", "known_error": "In our tests on 74 crystals, none a known magnet or with a U, 83 quadrupole couplings lay typically 10% from the measured ones, but small ones can be far off, and in four salts with nearly degenerate d orbitals Fe's Mössbauer splittings were mostly 1.6 to 3 times too large."}, "notes": ["The gradients are for atoms at rest. Vzz is the tensor's principal value of largest size. A coupling is the size of eQVzz/h, for the isotope's tabulated quadrupole moment Q (Stone, IAEA, INDC(NDS)-0833, 2021). A site's number counts its element's sites in the structure's order.", "The gradients are those of the magnetic state, whose order, uneven filling of the orbitals or slight distortion can give a site a gradient or an asymmetry that the structure's symmetry forbids. Where it makes a site's atoms differ, the largest is given. An NQR line leaves out the hyperfine field of that order, which would split it."], "caution": "Some of these results are doubtful; see the notes after them.", "structure": {"cell": {"a": 12.713, "b": 6.937, "c": 5.894, "beta": 108.94}, "sites": [["Sc", "4i", 0.1014, 0, 0.7434], ["Sc", "4i", 0.3963, 0, 0.2736], ["Sc", "8j", 0.1008, 0.2369, 0.2409], ["C", "2a", 0, 0, 0], ["C", "4h", 0, 0.2544, 0.5], ["Se", "4i", 0.2529, 0, 0.5161]], "relaxed_in": "r²SCAN", "starting_structure": "a calculated one from the Alexandria database"}, "values": {"sites": {"Sc1": {"Vzz_1e21_V_per_m2": -2.98, "asymmetry": 0.54, "Vzz_axis": "towards a neighbouring C", "isotope": "45Sc", "quadrupole_coupling_size_MHz": 15.9, "highest_NQR_line_MHz": 3.3}, "Sc2": {"Vzz_1e21_V_per_m2": 2.73, "asymmetry": 0.38, "Vzz_axis": "at 81° to its shortest bond (to C)", "isotope": "45Sc", "quadrupole_coupling_size_MHz": 14.5, "highest_NQR_line_MHz": 3.06}, "Sc3": {"Vzz_1e21_V_per_m2": 3.75, "asymmetry": 0.86, "Vzz_axis": "at 87° to its shortest bond (to C)", "isotope": "45Sc", "quadrupole_coupling_size_MHz": 19.9, "highest_NQR_line_MHz": 3.93}, "C1": {"Vzz_1e21_V_per_m2": -0.43, "asymmetry": 0.0}, "C2": {"Vzz_1e21_V_per_m2": 0.32, "asymmetry": 0.1}, "Se": {"Vzz_1e21_V_per_m2": 4.36, "asymmetry": 0.95}}}, "ground_state": {"method": "r²SCAN", "program": "dft", "energy_above_hull_meV_per_atom": 52, "magnetic_order": "ferromagnetic", "kind_of_order_is_decided_in_this_method": false}, "notes_on_the_results": {"notes": ["At C1, C2 and Se, a coarser mesh of k-points may change the gradient by up to a quarter, or by 0.04 × 10²¹ V/m² where it is small.", "Where the asymmetry is near 1, Vzz's sign and axis say little.", "The remaining notes are on the crystal's structure and ground state.", "The magnetic order is undecided, since a rougher run with opposed spins, which are slight within the atomic spheres, ended near or below parallel spins and wasn't followed up. DFT often gives a metal weak moments that the real one lacks, so this one's may not be real."]}, "run_times": {"this_property": ["r²SCAN single point with electric field gradients, 2 runs (13 atoms, spin-polarised): 49 s (384 k-points) and 1.7 min (825 k-points) on 16 vCPUs (AMD EPYC)."]}}